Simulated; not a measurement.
{"formula": "RaPdCl6", "space_group": "R-3m", "property": "spin–orbit splittings at the band edges", "method": {"name": "r²SCAN with spin–orbit coupling", "program": "dft", "known_error": "In our tests on 11 semiconductors with no atom heavier than tellurium, r²SCAN's split-off energies were typically 5% under the measured ones (in Carrier and Wei, arXiv:cond-mat/0403409), while its gaps are usually too narrow, and its spin splittings have had only one test against measurement (Sakano et al., arXiv:1205.3005)."}, "notes": ["The bands, and so the gap, were made self-consistent with spin–orbit coupling, with no atom moved.", "The crystal has an inversion, which with time reversal keeps every level twofold, so no band's spins are split.", "The remaining notes are on the crystal's structure and ground state.", "Nearly all the compounds of Ra from which the hull is built are copies of like elements' compounds, so a missing competing phase is likelier than usual."], "caution": "The crystal's structure or ground state is in some doubt; see the notes after the results.", "structure": {"cell": {"a": 9.349, "c": 8.145}, "sites": [["Ra", "3a", 0, 0, 0], ["Pd", "3b", 0, 0, 0.5], ["Cl", "18h", 0.1161, 0.8839, 0.6686]], "relaxed_in": "r²SCAN+rVV10", "starting_structure": "a guess, made by putting other elements into another crystal's structure, with its cell estimated from like compounds, by learned potentials and a fit to DFT's volumes"}, "values": {"r²SCAN_gap_without_the_coupling_eV": 0.88, "r²SCAN_gap_with_the_coupling_eV": 0.87, "valence_top_at": "Γ", "conduction_bottom_at": "Γ", "valence_spin_splitting_meV": 0, "valence_spin_splitting_coefficient_α_eV_Å": 0, "conduction_spin_splitting_meV": 0, "conduction_spin_splitting_coefficient_α_eV_Å": 0}, "ground_state": {"method": "r²SCAN+rVV10", "program": "dft", "energy_above_hull_meV_per_atom": 0, "magnetic_order": "none"}, "notes_on_the_results": {"notes": ["Without the coupling, neither edge is a threefold level that lies clear of the other bands, so no split-off energy is given.", "The remaining notes are on the crystal's structure and ground state.", "In our tests on compounds of Rh, Ir, Pd, Pt or Au with oxygen or a halogen, so narrow a gap in r²SCAN+rVV10 was typically 45 to 65% narrower than HSE06's, which may itself be too wide."]}, "run_times": {"this_property": ["r²SCAN single point, 2 runs (8 atoms): 6 s (54 k-points) and 13 s (176 k-points) on 4 vCPUs (Intel Xeon).", "r²SCAN single point with band energies, 2 runs (8 atoms, 5×5×5 k-mesh): 18 s (bands at 18 k-points) and 19 s (bands at 82 k-points) on 4 vCPUs (Intel Xeon).", "r²SCAN+SOC single point with band energies (8 atoms, 100 k-points, with a search for the band edges over many further k-points): 45 s on 16 vCPUs (AMD EPYC).", "Together these used 16 vCPU-minutes."]}}